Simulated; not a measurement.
{"material": "amorphous Al₇₄Zr₁₆Nb₁₀ oxide", "family": "amorphous high-κ oxides", "design": {"base": "Al", "second": "Zr", "second_percent": 16, "third": "Nb", "third_percent": 10, "fourth": null, "fourth_percent": 0, "nitrogen": 0}, "nominal_atomic_percent": {"Al": 27.61, "Nb": 3.73, "O": 62.69, "Zr": 5.97}, "method": "One cell of this glass, which learned potentials quenched from the melt and DFT then relaxed. One cell's values scatter about the glass's. Springs kept the hot anions from pairing. So fast a quench leaves more disorder than a real glass has, and the composition may really crystallise or unmix. VASP then calculated the cells in r²SCAN+rVV10 at one k-point, without spin. A cell counts as relaxed if no force is over 0.15 eV/Å. A learned potential proposes how the ions follow a strain or a field, and directions in which it slides are pinned. That can leave one cell's modulus a fifth too high. The moduli are Voigt's averages, an upper bound. Neighbours are counted within 1.32 times the cation's usual distance to its three nearest anions, and their means are over the cations. The mean bond length averages each kind of bond's median. The formation energy is from the elements' crystals and molecules, whose runs had their own cutoff and k-meshes, with no correction. The electrons' responses are plain r²SCAN's. The spectrum is of independent electrons on a finer mesh, with the empty bands raised by HSE06's shift. Tauc's line is fitted where α is 30,000 to 200,000 per cm, and no gap is given where it ends well below the cells' lowest transitions. The index is at 633 nm, from ε∞ in a finite field, with that spectrum's dispersion.", "check_against_measurements": {"summary": "Against measurements on dense films and bulk glasses of oxides and oxynitrides, this method's mean error, and its root-mean-square error in a change, were: density 1% low and 5% (45 cases); Young's modulus 18% low and 21% (29 cases); index 1% high and 3% (34 cases); dielectric constant κ 3% low and 37% (76 cases); Tauc gap 13% low and 23% (31 cases, and 1 with no value). Over amorphous materials of all sorts, they were 1% high and 2% for 50 bond lengths, and 1% high and 13% for 53 coordination numbers. No formation energy or thermal conductivity was compared.", "properties": {"density": {"bar": "met", "least_change_taken_as_resolved": "12%"}, "Young's modulus": {"bar": "missed, with an error in a change of 21% (23% among films), against a bar of 11% and 64% for predicting no change", "least_change_taken_as_resolved": "26%"}, "refractive index": {"bar": "missed, with an error in a change of 4.1% among films, against a bar of 3.5% and 19% for predicting no change", "least_change_taken_as_resolved": "7%"}, "dielectric constant κ": {"bar": "missed, with an error in a change of 37% (45% among films), against a bar of 15% and 90% for predicting no change", "least_change_taken_as_resolved": "57%"}, "Tauc gap": {"bar": "missed, with an error in a change of 23%, against a bar of 9% and 39% for predicting no change", "least_change_taken_as_resolved": "26%"}, "mean bond length": {"bar": "missed, with an error in a change of 2.7% among films, against a bar of 2% and 22% for predicting no change", "least_change_taken_as_resolved": "4%"}, "mean coordination number": {"bar": "missed, with an error in a change of 13% (15% among films), against a bar of 10% and 69% for predicting no change", "least_change_taken_as_resolved": "17%"}}}, "atoms_in_the_cell": {"Al": 28, "Nb": 4, "O": 64, "Zr": 6}, "density_g_per_cm3": 3.807, "youngs_modulus_gpa": 150.558, "mean_coordination": 5.079, "mean_bond_length_angstrom": 1.899, "formation_energy_ev_per_atom": -3.24, "bulk_modulus_gpa": 123.525, "shear_modulus_gpa": 58.047, "failures": [], "structure_from_the_learned_potential": {"cubic_cell_side_angstrom": 10.563, "positions_angstrom": {"Al": [[9.173, 1.985, 6.418], [8.011, 9.799, 7.247], [4.028, 8.015, 0.157], [6.482, 9.774, 4.135], [7.391, 6.927, 6.825], [8.094, 4.701, 2.586], [3.998, 4.917, 9.694], [0.924, 1.375, 9.614], [10.034, 7.012, 7.392], [6.618, 8.6, 9.415], [7.442, 2.656, 0.772], [5.288, 1.972, 4.767], [5.36, 4.101, 1.873], [3.838, 1.364, 7.611], [2.617, 0.074, 1.535], [5.859, 0.62, 1.744], [1.416, 6.621, 10.032], [1.317, 8.656, 5.066], [3.487, 2.131, 0.114], [6.197, 5.164, 4.966], [9.61, 10.016, 4.016], [3.977, 8.996, 3.217], [1.359, 8.166, 2.328], [8.797, 7.332, 4.074], [8.278, 0.887, 9.532], [10.002, 10.346, 1.103], [6.379, 5.842, 10.401], [4.308, 5.992, 6.738]], "Nb": [[9.779, 2.296, 3.527], [4.856, 9.288, 6.565], [3.074, 4.528, 4.006], [0.195, 4.794, 5.243]], "O": [[2.164, 5.09, 9.615], [10.548, 2.885, 5.716], [7.943, 2.751, 9.565], [9.112, 8.908, 0.907], [6.937, 4.672, 1.008], [7.663, 9.881, 8.983], [0.255, 5.092, 7.353], [2.422, 8.02, 3.791], [3.948, 5.024, 2.503], [3.683, 2.728, 4.142], [2.643, 7.841, 9.625], [3.103, 0.054, 3.286], [5.96, 3.38, 5.589], [5.638, 9.5, 2.502], [2.456, 2.102, 6.645], [1.876, 1.475, 0.592], [4.67, 6.349, 0.08], [3.939, 10.156, 8.028], [5.87, 4.727, 9.212], [6.257, 8.139, 7.673], [8.76, 8.259, 6.858], [9.906, 0.852, 10.297], [0.04, 7.267, 9.125], [8.3, 3.361, 7.065], [1.263, 10.518, 8.642], [8.73, 3.07, 1.97], [2.952, 2.22, 8.996], [4.378, 5.608, 4.992], [3.83, 7.636, 7.029], [0.555, 10.337, 4.94], [1.256, 4.981, 3.613], [2.657, 9.637, 5.943], [4.976, 8.777, 4.713], [5.248, 9.053, 10.248], [8.69, 6.4, 2.495], [1.041, 9.778, 1.587], [4.414, 0.819, 5.829], [0.342, 2.853, 8.761], [0.847, 6.962, 1.125], [9.878, 6.411, 5.331], [5.429, 1.956, 8.053], [8.893, 1.169, 4.852], [3.827, 4.713, 7.848], [6.066, 5.628, 6.78], [8.525, 5.969, 7.833], [5.961, 2.475, 1.765], [6.221, 0.94, 3.722], [8.896, 0.76, 7.591], [9.249, 4.182, 4.01], [0.893, 7.916, 6.648], [7.412, 7.19, 10.161], [9.514, 0.547, 2.601], [9.453, 5.069, 10.491], [7.308, 0.853, 0.574], [8.119, 9.05, 4.061], [7.371, 6.601, 5.008], [6.465, 4.625, 3.329], [3.215, 8.661, 1.58], [2.133, 4.701, 5.855], [10.466, 8.315, 3.672], [4.188, 3.691, 0.406], [4.209, 0.75, 0.936], [6.663, 10.046, 6.082], [1.023, 2.109, 3.476]], "Zr": [[2.287, 0.97, 4.927], [2.105, 8.963, 7.967], [9.353, 4.252, 8.761], [1.929, 3.798, 7.762], [6.362, 3.56, 7.657], [9.312, 7.04, 0.571]]}}, "structure_relaxed_by_dft": {"cubic_cell_side_angstrom": 10.558, "positions_angstrom": {"Al": [[9.179, 1.992, 6.422], [8.027, 9.802, 7.241], [4.031, 8.014, 0.16], [6.479, 9.767, 4.143], [7.379, 6.922, 6.826], [8.09, 4.701, 2.579], [4.017, 4.913, 9.678], [0.937, 1.388, 9.606], [10.03, 6.998, 7.379], [6.618, 8.598, 9.412], [7.433, 2.651, 0.773], [5.279, 1.971, 4.76], [5.356, 4.098, 1.87], [3.827, 1.361, 7.608], [2.614, 0.078, 1.542], [5.859, 0.612, 1.748], [1.424, 6.614, 10.025], [1.316, 8.651, 5.064], [3.487, 2.123, 0.115], [6.191, 5.166, 4.955], [9.609, 10.008, 4.017], [3.977, 8.98, 3.217], [1.366, 8.157, 2.327], [8.788, 7.328, 4.073], [8.28, 0.884, 9.528], [10.002, 10.348, 1.102], [6.387, 5.844, 10.398], [4.29, 5.976, 6.724]], "Nb": [[9.772, 2.301, 3.525], [4.851, 9.277, 6.571], [3.061, 4.526, 3.995], [0.193, 4.804, 5.241]], "O": [[2.182, 5.096, 9.59], [10.549, 2.893, 5.716], [7.942, 2.745, 9.566], [9.11, 8.914, 0.893], [6.937, 4.661, 1.004], [7.653, 9.883, 8.969], [0.254, 5.095, 7.341], [2.423, 8.012, 3.795], [3.942, 5.013, 2.491], [3.681, 2.727, 4.142], [2.643, 7.845, 9.629], [3.107, 0.046, 3.29], [5.953, 3.38, 5.576], [5.636, 9.482, 2.509], [2.461, 2.109, 6.637], [1.872, 1.48, 0.603], [4.676, 6.348, 0.082], [3.934, 10.152, 8.027], [5.885, 4.741, 9.197], [6.243, 8.124, 7.675], [8.753, 8.249, 6.868], [9.91, 0.853, 10.288], [0.043, 7.246, 9.117], [8.293, 3.356, 7.059], [1.257, 10.515, 8.641], [8.727, 3.067, 1.967], [2.924, 2.201, 8.997], [4.371, 5.6, 4.979], [3.821, 7.623, 7.026], [0.55, 10.333, 4.946], [1.239, 4.989, 3.608], [2.654, 9.633, 5.943], [4.969, 8.775, 4.72], [5.244, 9.056, 10.235], [8.686, 6.398, 2.496], [1.042, 9.772, 1.591], [4.413, 0.816, 5.832], [0.339, 2.86, 8.75], [0.848, 6.959, 1.12], [9.863, 6.419, 5.331], [5.411, 1.962, 8.058], [8.887, 1.181, 4.854], [3.846, 4.682, 7.833], [6.051, 5.625, 6.766], [8.514, 5.958, 7.823], [5.954, 2.468, 1.77], [6.213, 0.933, 3.722], [8.91, 0.763, 7.592], [9.229, 4.181, 4.016], [0.896, 7.907, 6.643], [7.416, 7.194, 10.154], [9.524, 0.545, 2.607], [9.431, 5.072, 10.495], [7.313, 0.844, 0.583], [8.116, 9.047, 4.069], [7.358, 6.608, 5.005], [6.461, 4.626, 3.322], [3.211, 8.648, 1.583], [2.135, 4.716, 5.848], [10.462, 8.313, 3.668], [4.198, 3.681, 0.389], [4.206, 0.746, 0.943], [6.663, 10.04, 6.091], [1.024, 2.12, 3.469]], "Zr": [[2.284, 0.968, 4.924], [2.094, 8.952, 7.968], [9.336, 4.25, 8.761], [1.93, 3.798, 7.75], [6.348, 3.561, 7.638], [9.313, 7.042, 0.576]]}}, "run_times": ["melt and quench on the learned potential PET-MAD-S 1.6 (with VASP's single points, to correct its pressure), 6 runs (96 to 102 atoms): 5,829 to 11,498 s each on 4 vCPUs (AMD EPYC, Intel Xeon).", "r²SCAN+rVV10 relaxation in VASP, 6 runs (96 to 102 atoms): 209 to 369 s each on 16 vCPUs (AMD EPYC, Intel Xeon).", "r²SCAN response to a field in VASP, 4 runs (96 to 102 atoms): 649 to 1,928 s each on 16 vCPUs (AMD EPYC, Intel Xeon).", "r²SCAN+rVV10 force constants in VASP, 4 runs (96 to 102 atoms): 401 to 629 s each on 16 vCPUs (AMD EPYC, Intel Xeon).", "r²SCAN+rVV10 elastic constants in VASP, 6 runs (96 to 102 atoms): 718 to 1,070 s each on 16 vCPUs (AMD EPYC, Intel Xeon).", "HSE06 levels in VASP, 4 runs (96 to 102 atoms): 94 to 204 s each on 16 vCPUs (AMD EPYC, Intel Xeon).", "r²SCAN optical spectrum in VASP, 4 runs (96 to 102 atoms): 454 to 667 s each on 16 vCPUs (AMD EPYC)."]}